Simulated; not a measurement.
{"title": "H(g) + NH₂* → NH* + H₂(g), at a surface C atom on otherwise H-covered 4H-SiC(000-1)", "sort": "abstraction by a radical", "process": "epitaxy on 4H-SiC from the vapour, or its doping, pretreatment or contamination", "equation": "H(g) + NH₂* → NH* + H₂(g)", "surface": "H-covered 4H-SiC(000-1): the face that ends in C. Each dangling bond bears H, except at the reacting site. The site is two neighbouring top atoms (C and C), of which the first bears NH₂ and the second H. The step takes place at the first of those two atoms. In the equation, * marks a group on the surface.", "molecules": ["atomic hydrogen"], "series": [{"series": "abstraction by a radical, as the reaction changes (crystal: 4H-SiC; face: (000-1); cover of the other sites: H; other atom's group: H; at a surface C atom)", "what_changes": "the reaction", "here": "H(g) + NH₂* → NH* + H₂(g)"}, {"series": "abstraction by a radical, as the face changes (reaction: H(g) + NH₂* → NH* + H₂(g); crystal: 4H-SiC; cover of the other sites: H; other atom's group: H)", "what_changes": "the face", "here": "(000-1), at a surface C atom"}], "method": {"slab": "The slab has 8 atomic layers, and was built at the bulk's r²SCAN+rVV10 lattice constants. Its lowest two layers are held, as is the underside's ending of H. The top's reconstruction and cover were chosen, and weren't tested against others. For this record DFT relaxed all but the 36 held atoms of the slab's 122 (Si₄₈C₄₈H₂₅N), in a periodic cell of 10.65 by 10.65 Å at 120° (0.98 nm²) that is 25 Å high. Any DFT that went into making the slab beforehand, as for its lattice constants, was done in our DFT code, another plane-wave PAW code.", "dft": "Plane-wave PAW DFT in VASP 6.6.1, with a cutoff of 500 eV, a 2×2 mesh of k-points shifted from Γ by 0.5 and 0.5 of a step, Gaussian smearing of 0.02 eV and a dipole correction. Each gas is one molecule in a box, at the same cutoff. The PAW datasets are VASP's C_GW_new, H_GW, N_GW_new and Si, whose projectors are applied in real space on slabs. Structures were converged on r²SCAN+rVV10's own forces, to 0.03 eV/Å unless a doubt says otherwise, by our optimiser, in which a learned potential only chooses the next point. Each energy is then a single point from a fresh start, with its total moment held at a whole number. Where a closed shell on a slab had orbitals that polarise easily, or a narrow gap, a start with opposed moments was tried too, and a triplet if that won, if the gap was narrow or, in r²SCAN+rVV10, if one atom had filled and empty levels close together. A molecule with a small gap was tried at other total moments. Other methods began from r²SCAN+rVV10's moments, and on a slab kept an open shell's total. The lowest state is given, and that search can miss a lower one. The values in HSE06-D3(BJ), rev-vdW-DF2 and RPBE are such single points on r²SCAN+rVV10's structures, and not those methods' own minima or saddles. RPBE has no dispersion term, so can put a state that dispersion binds, as it does a large adsorbed molecule, far too high. Short launches in RPBE start each run, seed its spins, and print the charges of r²SCAN+rVV10's orbitals, which they then hold still. Their energies and forces, of which VASP can warn, aren't used.", "search": "Paths were searched with the potential PET-MAD (PET-MAD-S 1.6, learned from r²SCAN without spin), with D3(BJ) added. From 2 choices of reacting atoms it relaxed 240 poses with the bonds half made, tried to climb from 14 of them to saddles, and drove the bonds from 78 other starts, and found 4 paths, repeats included. One of the lowest paths was then tried in DFT. A lower path, or another reaction altogether, may exist. Any barrier between the gas and the path's start wasn't searched for in DFT.", "clusters": "A value “on a cluster” is the slab's in HSE06-D3(BJ), plus the named method's less HSE06-D3(BJ)'s on CH6N, which is cut from each structure around the reacting atoms, with H on its 3 cut bonds. A gas is its own cluster. Those runs are PySCF's, all-electron and scalar-relativistic (X2C), with density fitting and no counterpoise correction. The functionals are in x2c-TZVPPall with added diffuse functions, and the VV10 and rVV10 terms are evaluated on densities that were converged without them. CCSD(T) is on restricted Hartree–Fock orbitals in x2c-TZVPPall, with a frozen core, and without the empty natural orbitals that MP2 and HSE06 hardly fill. MP2 adds those orbitals and the step to x2c-QZVPPall with diffuse functions, without extrapolating. Whatever the cluster leaves out, such as most of a molecule's binding by dispersion, stays the hybrid's. As a test of the cut, the change from r²SCAN+rVV10 to HSE06-D3(BJ) in the reaction energy differs by 0.02 eV between cluster and slab, or 3% of that value. In six other cases, ωB97M-V's values on a cluster lay a mean 0.07 eV (6%) from its values on the whole slab in our DFT code, mostly binding more, and 0.19 eV (25%) for one adsorption.", "zero_point_terms": "They are harmonic, from the vibrations of 5 atoms at and around the reacting bonds, with all the others held. Each is for r²SCAN+rVV10's own states, and needn't suit a method whose value is between others. DFT's are from central differences of 0.03 Å, which soften the turning of an X–H, so that a free H₂'s or HF's reads up to about 200i cm⁻¹. "}, "known_errors": ["This sort of step missed our check against measurements. Against 3 measured activation energies for an H atom to take hydrogen from silicon or diamond, with zero-point terms added and the lowest of our mechanisms for each, r²SCAN+rVV10 was off by 0.15 eV on average (131% of their mean size), and too low in each. Most of that error is diamond's, as silicon has almost no barrier. These checks, and any counts of repeated searches, are from calculations in our DFT code, another code. On our DFT code's structures for 81 cases, VASP's barriers and energies differed from that code's by a mean 0.016 eV in r²SCAN+rVV10 (1.4% of their mean size), by 0.009 eV or less in HSE06-D3(BJ) and RPBE (under 1%), and by 0.031 eV in rev-vdW-DF2 (3%). In the 38 quickest of 64 cases that were repeated whole, r²SCAN+rVV10's values differed by a median 0.013 eV (1%). But three of those searches ended with another path or site, and had values up to fourfold, or 1.5 eV, apart.", "In 94 random steps of this kind, a second search with two to four times the tries found a path more than 0.1 eV lower, or one with no barrier, in 6, where barriers averaged 1.0 eV. Six slower ones hadn't ended, and neither search can find a mechanism that wasn't among its routes.", "In our DFT code, a finer k-mesh moved barriers and reaction energies by under 0.01 eV on average (under 1%), and by 0.17 eV at most.", "Energies are electronic ones, extrapolated to no smearing, with no zero-point, thermal or entropy terms and no spin–orbit coupling. They hold for this slab and coverage, and the slab's size wasn't varied for this case."], "reacting_bonds": {"site_and_mechanism": "the radical bonds to the H atom", "bonds_to_form": ["H123–H121"], "bonds_to_break": ["N120–H121"]}, "outcome": "No barrier was found along this path. DFT followed it downhill to the reacted state. It starts 0.15 eV below the reactants apart, with the gas's nearest atom 1.4 Å from one of the surface's. That took a rough scan of the bonds' lengths out of a shallow minimum, which rose by no more than 0.02 eV. The path's largest rise is from the path's end to the products apart.", "values": [{"quantity": "barrier from the path's start to its end", "definition": "No saddle was found, in r²SCAN+rVV10. The other methods didn't test that.", "eV": {"r²SCAN+rVV10": 0.0}}, {"quantity": "largest rise", "definition": "Each method's own largest rise from one state to a later one, between the reactants and the products, among the states that it calculated. In r²SCAN+rVV10 it's from the path's end to the products apart.", "eV": {"r²SCAN+rVV10": 0.07, "CCSD(T) on a cluster": 0.09, "HSE06-D3(BJ)": 0.09, "rev-vdW-DF2": 0.08, "RPBE": 0.01, "ωB97M-V on a cluster": 0.11}, "agreement": "The slab's 3 methods with dispersion span 0.02 eV.", "zero_point_term_to_add_eV": {"r²SCAN+rVV10": -0.05}}, {"quantity": "adsorption energy", "definition": "The energy of the path's start less that of the reactants apart. It's negative where the gas binds, before it reacts. Only places near the reacting sites were searched.", "eV": {"r²SCAN+rVV10": -0.15, "CCSD(T) on a cluster": 0.09, "HSE06-D3(BJ)": 0.01, "rev-vdW-DF2": -0.25, "RPBE": 0.01, "ωB97M-V on a cluster": 0.11}, "agreement": "The slab's 3 methods with dispersion lie on both sides of zero, and span 0.26 eV, or 173% of r²SCAN+rVV10's value. CCSD(T) on a cluster has the opposite sign to r²SCAN+rVV10. ωB97M-V on a cluster has the opposite sign to r²SCAN+rVV10.", "zero_point_term_to_add_eV": {"r²SCAN+rVV10": 0.02}}, {"quantity": "reaction energy", "definition": "The energy of the products apart less that of the reactants apart. It's negative where the step releases energy. The surface after was relaxed from this path's end, and may not be in its lowest form.", "eV": {"r²SCAN+rVV10": -0.63, "CCSD(T) on a cluster": -0.47, "HSE06-D3(BJ)": -0.42, "rev-vdW-DF2": -0.7, "RPBE": -0.71, "ωB97M-V on a cluster": -0.44}, "agreement": "The slab's 3 methods with dispersion agree on the sign, and span 0.28 eV, or 44% of r²SCAN+rVV10's value. RPBE, without dispersion, has the same sign as r²SCAN+rVV10.", "zero_point_term_to_add_eV": {"r²SCAN+rVV10": -0.11}}, {"quantity": "reaction energy before anything leaves", "definition": "The energy of the path's end less that of the reactants apart.", "eV": {"r²SCAN+rVV10": -0.7, "CCSD(T) on a cluster": -0.55, "HSE06-D3(BJ)": -0.51, "rev-vdW-DF2": -0.78, "RPBE": -0.72, "ωB97M-V on a cluster": -0.52}, "agreement": "The slab's 3 methods with dispersion agree on the sign, and span 0.27 eV, or 39% of r²SCAN+rVV10's value. RPBE, without dispersion, has the same sign as r²SCAN+rVV10.", "zero_point_term_to_add_eV": {"r²SCAN+rVV10": -0.06}}, {"quantity": "desorption energy of what leaves", "definition": "The energy of the products apart less that of the path's end. It includes the surface's relaxation afterwards, and no barrier to it was searched for.", "eV": {"r²SCAN+rVV10": 0.07, "CCSD(T) on a cluster": 0.08, "HSE06-D3(BJ)": 0.09, "rev-vdW-DF2": 0.08, "RPBE": 0.0, "ωB97M-V on a cluster": 0.08}, "agreement": "The slab's 3 methods with dispersion agree on the sign, and span 0.02 eV.", "zero_point_term_to_add_eV": {"r²SCAN+rVV10": -0.05}}], "notes": ["HSE06-D3(BJ)'s exact exchange is on VASP's coarser grid (PRECFOCK = Fast). "], "states": {"about": "All of these are r²SCAN+rVV10's, unless a key names another method. An atom's number is its place in the cell, and a bonded neighbour is any atom within about 1.3 times the sum of the covalent radii, which at a saddle can be a mere contact. Energies count from the surface before the step, with any arriving gas far away. Stiff vibrations are the harmonic ones above 1300 cm⁻¹, of the atoms around the reacting bonds alone. An atom's moment is that within its Voronoi cell. A slab's gap and edges are those of the whole thin slab at its k-points, surface states and underside included, so they aren't the material's own. Those points omit Γ, so they can overstate even the slab's gap, and serve only to compare states. Where a molecule has no bound empty level, its LUMO is a state of its box. The dipole is the whole cell's, and is positive where its positive end is on top. Bader's charges are from VASP's smooth valence density, in basins that critic2 found, and in tests lay up to 0.23 e from those of our DFT code (about 6% of Si's, and 10% of H's). ", "in_order": [{"state": "the surface before the step", "is": "a minimum", "lengths_Å": {"N120–H121": 1.02}, "stiff_vibrations_per_cm": [1622, 3399, 3474], "bonded_neighbours_Å": {"N120": "H121 1.02, H122 1.02, C6 1.50", "H121": "N120 1.02"}, "bader_charges_e": {"N120": -1.14, "H121": 0.4}, "gap_eV": {"r²SCAN+rVV10": 3.21, "HSE06-D3(BJ)": 3.78}, "band_edges_from_the_vacuum_eV": {"r²SCAN+rVV10": {"highest_filled": -4.28, "lowest_empty": -1.08}, "HSE06-D3(BJ)": {"highest_filled": -4.68, "lowest_empty": -0.9}}, "dipole_e_Å": 1.05}, {"state": "the arriving gas", "is": "an atom of H", "bonded_neighbours_Å": {"H123": "none"}, "bader_charges_e": {"H123": 0.0}, "moments_muB": {"molecule": 1.0, "H123": 1.0}}, {"state": "the path's start", "is": "a minimum", "energy_eV": -0.15, "lengths_Å": {"H123–H121": 1.42, "N120–H121": 1.05}, "stiff_vibrations_per_cm": [1567, 2777, 3415], "bonded_neighbours_Å": {"N120": "H122 1.02, H121 1.05, C6 1.48", "H121": "N120 1.05", "H123": "none"}, "bader_charges_e": {"N120": -1.11, "H121": 0.38, "H123": -0.1}, "moments_muB": {"cell": 1.0, "H123": 0.7, "N120": 0.16}, "gap_eV": {"r²SCAN+rVV10": 1.23, "HSE06-D3(BJ)": 1.83}, "dipole_e_Å": 0.91}, {"state": "the path's end", "is": "a minimum", "energy_eV": -0.7, "lengths_Å": {"H123–H121": 0.75, "N120–H121": 2.52}, "stiff_vibrations_per_cm": [3280, 4279], "bonded_neighbours_Å": {"N120": "H122 1.03, C6 1.42", "H121": "H123 0.75", "H123": "H121 0.75"}, "bader_charges_e": {"N120": -0.93, "H121": 0.03, "H123": -0.04}, "moments_muB": {"cell": 1.0, "N120": 0.67}, "gap_eV": {"r²SCAN+rVV10": 1.77, "HSE06-D3(BJ)": 2.57}, "dipole_e_Å": 0.85}, {"state": "the surface after the step", "is": "a minimum", "stiff_vibrations_per_cm": [3282], "bonded_neighbours_Å": {"N120": "H122 1.03, C6 1.42"}, "bader_charges_e": {"N120": -0.92}, "moments_muB": {"cell": 1.0, "N120": 0.68}, "gap_eV": {"r²SCAN+rVV10": 1.81, "HSE06-D3(BJ)": 2.6}, "band_edges_from_the_vacuum_eV": {"r²SCAN+rVV10": {"highest_filled": -4.59, "lowest_empty": -2.78}, "HSE06-D3(BJ)": {"highest_filled": -4.97, "lowest_empty": -2.36}}, "dipole_e_Å": 0.87}, {"state": "the leaving gas", "is": "a molecule of H₂", "lengths_Å": {"H123–H121": 0.74}, "stiff_vibrations_per_cm": [4374], "bonded_neighbours_Å": {"H121": "H123 0.74", "H123": "H121 0.74"}, "bader_charges_e": {"H121": -0.03, "H123": 0.03}, "homo_lumo_gap_eV": {"r²SCAN+rVV10": 10.86, "HSE06-D3(BJ)": 11.46}}]}, "structures": {"about": "Positions in Å of the reacting groups and the atoms that hold them, with the vacuum along +z. The slab is periodic in its plane, so two bonded atoms may be printed a cell apart. The minima and saddles are r²SCAN+rVV10's.", "the path's start": "C6 3.55 3.08 15.69; N120 3.65 3.01 17.16; H121 3.29 3.88 17.64; H122 3.07 2.26 17.53; H123 2.26 4.65 18.26", "the path's end": "C6 3.55 3.09 15.70; N120 3.62 3.09 17.12; H121 2.75 4.71 18.83; H122 2.97 2.38 17.48; H123 2.30 5.11 19.27"}, "run_times": ["relaxations with the learned potential PET-MAD and D3(BJ) (122 atoms): 42 s on 8 vCPUs (AMD EPYC).", "search for the step's paths with the learned potential PET-MAD and D3(BJ), 2 runs (123 atoms): 2,731 to 5,493 s each on 16 vCPUs (AMD EPYC).", "search for the lowest product with the learned potential PET-MAD and D3(BJ) (123 atoms): 120 s on 16 vCPUs (Intel Xeon).", "single points of a molecule or a capped cluster in HSE06-D3(BJ), ωB97M-V, r²SCAN+rVV10, in a triple-zeta basis, in PySCF, 6 runs (1 to 8 atoms): 4 to 64 s each on 8 vCPUs (AMD EPYC, Intel Xeon).", "CCSD(T) of a molecule or a capped cluster in a triple-zeta basis, with MP2 in a quadruple-zeta one, in PySCF, 6 runs (1 to 8 atoms): 3 to 43 s each on 8 vCPUs (AMD EPYC, Intel Xeon)."]}